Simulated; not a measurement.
{"formula": "TiCu3Al2", "space_group": "P6_3/mmc", "property": "relaxed structure and formation energy", "method": {"name": "r²SCAN", "program": "dft", "known_error": "On alloys and other crystals with few anions or none in our tests, it missed measured formation enthalpies by 0.05 eV per atom and volumes by 1.5% on average. Its competing phases and elements may have used any of our builds. Put on one zero, their energies agreed within 0.13 meV per atom in nine of ten, but about one magnetic run in fifty ended in another state."}, "notes": ["A learned potential took the relaxation's first steps, and DFT finished it. No distortion of lower symmetry was looked for, except any that an order of spins or orbitals brings, so the crystal may be unstable against one.", "The hull is built from a list of measured and predicted phases of these elements, in the same method. Most of those were relaxed by a learned potential and then loosely by DFT, which in a few left the potential's cell as it was.", "In our tests the cohesive energies of 22 transition metals missed by 0.4 eV per atom on average, and a compound carries its elements' errors in proportion.", "The states at the Fermi level are averaged over about 0.1 eV.", "A label such as Cu1 counts that element's sites, in the structure's order.", "The formation energy is relative to ω-Ti (lower in r²SCAN than its usual form), fcc Cu and fcc Al.", "Our list of phases has no other structure of this formula, so none was compared."], "structure": {"cell": {"a": 4.104, "c": 11.097}, "sites": [["Ti", "2b", 0, 0, 0.25], ["Cu", "2a", 0, 0, 0], ["Cu", "4f", "1/3", "2/3", 0.1387], ["Al", "4f", "1/3", "2/3", 0.5934]], "relaxed_in": "r²SCAN", "before_relaxation": {"source": "a calculated one from the Alexandria database", "space_group": "P6_3/mmc", "cell": {"a": 4.143, "c": 11.187}, "sites": [["Ti", "2b", 0, 0, 0.25], ["Cu", "2a", 0, 0, 0], ["Cu", "4f", "1/3", "2/3", 0.138], ["Al", "4f", "1/3", "2/3", 0.5958]]}}, "values": {"formation_energy_eV_per_atom": -0.277, "energy_above_hull_meV_per_atom": 43, "cohesive_energy_eV_per_atom": 4.2, "band_gap_eV": 0.0, "states_at_fermi_level_per_eV_per_atom": 0.5, "unenhanced_sommerfeld_coefficient_mJ_per_K2_per_mol_of_atoms": 1.19, "density_g_per_cm3": 6.0, "volume_Å3_per_atom": 13.49, "magnetic_order": "none", "dimensions_of_bonding": 3, "is_polar": false, "nearest_neighbours_Å": {"Cu–Al": 2.42, "Ti–Cu": 2.67}, "neighbours": {"Ti": "8 Cu (6 at 2.67 and 2 at 2.77 Å) and 6 Al at 2.94 Å", "Cu1": "6 Al at 2.59 Å, 2 Ti at 2.77 Å and 6 Cu at 2.83 Å", "Cu2": "4 Al (3 at 2.42 and 1 at 2.58 Å), 4 Cu (1 at 2.47 and 3 at 2.83 Å) and 3 Ti at 2.67 Å", "Al": "7 Cu (3 at 2.42, 1 at 2.58 and 3 at 2.59 Å) and 3 Ti at 2.94 Å"}, "shortest_distances_of_other_pairs_Å": {"Al–Al": 3.15}, "lowest_mixture_of_other_formulas": [{"formula": "Cu2TiAl", "space_group": "Fm-3m", "share_of_atoms": 0.552, "formation_energy_eV_per_atom": -0.337, "structure_is_from": "the Materials Project"}, {"formula": "TiCu6Al6", "space_group": "Immm", "share_of_atoms": 0.374, "formation_energy_eV_per_atom": -0.312, "structure_is_by_analogy": true}, {"formula": "Cu9Al4", "space_group": "P-43m", "share_of_atoms": 0.075, "formation_energy_eV_per_atom": -0.23, "structure_is_from": "the Materials Project"}], "energy_above_that_mixture_meV_per_atom": 43}, "notes_on_the_results": {"notes": ["The relaxed crystal is itself among the listed phases, one from Alexandria.", "No lower state came from starting with parallel or opposed spins."]}, "run_times": {"relaxation_and_ground_state": ["The learned potential PET-MAD, first guess at the structure, which DFT may not use (12 atoms): 20 s on 4 vCPUs (AMD EPYC).", "r²SCAN single point, 11 runs: from 10 s (12 atoms, 720 k-points) to 1.7 min (24 atoms, 200 k-points, spin-polarised, light settings) on 4 vCPUs, summing to 5.9 min.", "r²SCAN relaxation (12 atoms, 324 k-points, 6 steps): 23 s on 4 vCPUs (Intel Xeon 6975P-C).", "r²SCAN single point with band energies (12 atoms, 400 k-points, bands at 128 k-points): 15 s on 4 vCPUs (Intel Xeon 6975P-C).", "Together these used 28 vCPU-minutes."]}}